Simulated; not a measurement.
{"material": "amorphous Zn₆₂W₂₀Ga₁₈ oxide", "nominal_atomic_percent": {"Ga": 7.23, "O": 59.84, "W": 8.03, "Zn": 24.9}, "how_its_cells_were_made": "The learned potential PET-MAD-S 1.6 cooled 6 melts of about 100 atoms (starting temperature 2300 to 4200 K) at 51 to 93 K/ps, with its pressure corrected to DFT's, to 45% of their starting temperature, and then to 300 K in a few ps. VASP, in r²SCAN+rVV10 without spin, then relaxed each glass's atoms and volume at 0 K. Springs kept the hot anions from pairing. So fast a quench leaves more disorder than a real glass has, and the composition may really crystallise or unmix.", "cell": "Number 2 of 6. One cell's values scatter about the glass's.", "atoms_in_the_cell": {"Ga": 6, "O": 58, "W": 8, "Zn": 25}, "structure": {"method": "A learned potential's quench, last relaxed in r²SCAN+rVV10 by our DFT code.", "cubic_cell_side_angstrom": 10.897, "positions_angstrom": {"Ga": [[3.38, 3.73, 0.46], [10.0, 5.87, 4.78], [1.99, 2.87, 5.73], [3.92, 8.56, 4.63], [5.92, 7.64, 10.19], [3.6, 5.43, 4.93]], "O": [[5.05, 0.61, 9.06], [3.28, 5.86, 3.16], [5.42, 8.33, 3.57], [4.96, 4.12, 4.78], [10.17, 5.87, 6.59], [7.1, 4.01, 6.26], [4.32, 1.05, 3.19], [4.53, 8.16, 9.17], [5.74, 1.0, 0.85], [8.99, 4.41, 4.24], [6.66, 6.57, 5.46], [9.99, 9.02, 6.25], [7.58, 8.45, 2.37], [3.77, 7.08, 5.67], [0.94, 0.26, 5.71], [10.41, 10.14, 3.59], [10.0, 4.18, 9.5], [1.42, 6.68, 10.85], [7.84, 1.19, 9.9], [9.55, 9.09, 0.45], [10.22, 10.75, 8.36], [7.4, 9.28, 5.17], [4.78, 3.84, 1.66], [5.06, 5.74, 7.66], [9.74, 6.3, 0.78], [0.53, 8.23, 1.9], [6.49, 9.42, 10.8], [3.69, 5.01, 10.1], [7.14, 4.36, 8.89], [4.79, 7.25, 0.78], [4.36, 3.33, 8.1], [7.32, 6.63, 10.57], [1.04, 9.39, 10.29], [2.03, 0.57, 1.79], [3.4, 1.91, 0.1], [2.64, 6.53, 8.2], [0.64, 5.81, 3.84], [9.08, 1.07, 5.32], [1.59, 3.84, 1.0], [7.12, 10.02, 8.17], [0.27, 3.05, 6.26], [3.32, 1.75, 6.3], [8.14, 3.61, 0.67], [5.97, 1.14, 5.8], [7.79, 6.81, 7.77], [2.32, 3.08, 3.94], [6.76, 5.97, 2.92], [10.58, 2.75, 2.84], [9.0, 7.32, 4.09], [1.61, 4.01, 8.74], [7.17, 2.72, 3.17], [10.72, 1.33, 10.77], [2.71, 4.57, 6.35], [4.0, 9.86, 1.1], [1.92, 0.77, 8.8], [10.26, 7.51, 9.2], [4.42, 9.69, 6.0], [2.42, 8.86, 3.73]], "W": [[10.27, 10.53, 5.36], [0.51, 0.07, 9.59], [3.97, 0.69, 1.4], [10.66, 7.74, 0.03], [6.82, 5.34, 7.48], [7.17, 7.76, 4.24], [3.15, 4.8, 8.27], [6.59, 10.86, 9.64]], "Zn": [[9.18, 2.52, 10.26], [10.04, 2.81, 4.76], [9.61, 7.53, 7.41], [4.15, 3.08, 3.37], [5.64, 8.86, 1.7], [0.78, 1.98, 1.49], [6.49, 2.76, 1.29], [8.44, 5.14, 10.2], [3.56, 1.53, 8.28], [1.75, 7.14, 3.0], [5.23, 2.89, 6.37], [4.09, 7.72, 7.41], [4.95, 5.87, 2.14], [10.71, 4.34, 7.63], [4.12, 0.51, 5.12], [6.27, 10.2, 6.47], [1.37, 9.88, 2.53], [0.68, 4.86, 10.47], [7.32, 1.55, 4.58], [6.92, 4.5, 4.25], [1.15, 4.24, 2.94], [3.2, 7.21, 10.37], [9.52, 8.8, 2.47], [8.9, 3.6, 2.42], [7.88, 6.65, 1.49]]}}, "density": {"method": "The volume that VASP's r²SCAN+rVV10 gave after the learned potential's quench.", "known_error": "It was 4% from the measured density (root mean square) in 45 oxide glasses and dense films.", "g_per_cm3": 5.71}, "thermal_conductivity": {"method": "Calculated by the harmonic theory of Allen and Feldman, in r²SCAN+rVV10 without spin, by our plane-wave PAW DFT code. That relaxed the cell's atoms again at its volume, to 0.003 eV/Å, and found its force constants by perturbation theory, at 500 eV and Γ. They were interpolated to 4×4×4 wavevectors, with the long-ranged forces of the Born charges. A mode's diffusivity sums its couplings to the others by the heat flux, and we gave that sum's delta function a Gaussian's standard deviation of 0.98 meV, which is four spacings of the lower half of the modes. The modes have Bose–Einstein statistics, and the structure is frozen at every temperature. Anharmonicity, the long free paths of sound waves, any electrons' heat and a film's interfaces are left out.", "known_error": "It usually reads low, and it failed its check on films. For about 55 bulk oxide glasses at room temperature, it gave a median 0.8 of the measured value, and 0.65 to 1.1 for eight in ten. About a quarter of those were measured as diffusivities, which we multiplied by our own heat capacities. For 19 oxide and nitride films the median was 0.8 too, but that range was 0.5 to 1.6, and it predicted the changes between one laboratory's films no better than assuming none. In–Zn and In–Ga–Zn oxides read 0.45 to 0.75, and no oxide of Hf or Zr could be checked. Other temperatures are nearly unchecked, and the cold values can be much lower still, as Si₃N₄'s was at 100 K.", "at_300_k_w_per_m_k": 0.575, "along_x_y_and_z_at_300_k_w_per_m_k": [0.568, 0.556, 0.601], "by_temperature_w_per_m_k": {"100 K": 0.358, "150 K": 0.449, "200 K": 0.507, "250 K": 0.547, "300 K": 0.575, "400 K": 0.611, "500 K": 0.632, "600 K": 0.644}}, "dielectric_response": {"method": "Perturbation theory in r²SCAN+rVV10 by our DFT code, on a shifted 2×2×2 mesh, with the ions' part from the harmonic modes at Γ. One soft mode can dominate that part in a cell.", "known_error": "These weren't themselves checked against measurements. In 356 oxide cells both constants were a median 2% above those of a method in VASP, whose static constant erred by about 25% against measured oxides. That one was 1.6 to 1.8 times too high for five of nine films with much La or Zr, and only 0.4 to 0.6 of the four highest measured constants, those of Nb₂O₅, SrTa₂O₆, LaLuO₃ and a bismuth borate.", "electronic_dielectric_constant": 3.73, "static_dielectric_constant": 11.2, "mean_born_charges_e": {"Ga": 2.79, "O": -1.94, "W": 5.08, "Zn": 2.2}}, "run_times": ["r²SCAN+rVV10 relaxation, perturbation theory with a field and Allen–Feldman sums in our DFT code (97 atoms): 573 s on 16 vCPUs (AMD EPYC)."]}